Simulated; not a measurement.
{"formula": "Nd3CuGeS7", "space_group": "P6_3", "property": "surface energy and band edges", "of": {"face": "(1 0 -1 1)", "terminations": ["S (out of NdS), with S at 0.34 Å, Cu at 0.84 Å, Nd (out of NdS) at 1.31 Å and Nd at 1.80 Å beneath it as cut", "S (out of NdS), with S at 0.81 Å, Nd (out of NdS) at 1.30 Å and GeS at 1.84 Å beneath it as cut"]}, "method": {"name": "r²SCAN on a slab", "program": "our DFT code"}, "notes": ["The cut isn't flat, but goes round some atoms.", "The cut breaks 15.7 Nd–S (2.84 to 3.19 Å) bonds per nm², besides 0.9 Cu–Cu (2.93 Å) and 0.9 Nd–Cu (3.20 Å) contacts, for the two new faces together.", "The slab's two sides differ, so its energy and stress are their means, and any pair of numbers is in the order of the terminations.", "The slab is bare and stoichiometric. A learned potential (PET-OMat) chose its cut.", "The remaining notes are on the crystal's structure and ground state.", "Nd is calculated as trivalent, with its 4f electrons held in the core, so their moment and levels are left out. Its PAW file is pslibrary's, regenerated with an added f projector that was set by agreement with VASP.", "r²SCAN puts Cu's and Ag's filled d levels too high, so such a compound's gap is typically 0.6 to 1.1 eV too narrow, and can close."], "caution": "Some of these results are doubtful; see the notes after them.", "structure": {"cell": {"a": 10.191, "c": 5.857}, "sites": [["Nd", "6c", 0.1276, 0.3567, 0], ["Cu", "2a", 0, 0, 0.4686], ["Ge", "2b", "1/3", "2/3", 0.5832], ["S", "2b", "1/3", "2/3", 0.2106], ["S", "6c", 0.0905, 0.2514, 0.4795], ["S", "6c", 0.1051, 0.5838, 0.7354]], "relaxed_in": "r²SCAN", "starting_structure": "a calculated one from the Materials Project", "slab": {"atoms": 120, "thickness_A": 24.4, "surface_cell": {"a": 10.19, "b": 11.75, "gamma": 64.3}}}, "values": {"mean_surface_energy_J_per_m2": null, "ionisation_energy_eV": null, "electron_affinity_eV": null}, "ground_state": {"method": "r²SCAN", "program": "our DFT code", "energy_above_hull_meV_per_atom": 0, "magnetic_order_without_4f_moments": "none"}, "notes_on_the_results": {"notes": ["As cut, the slab has an electric field inside, from a polar cut or from charge that passes between its sides, and it wasn't relaxed. Another termination of this face needn't have one. Such a field tilts a slab's levels, and makes its energy depend on its thickness. So its figures are unreliable, and none is given as a value."], "on_the_method": {"known_error": "None applies, since it gives no value."}}, "run_times": {"this_property": ["The learned potential PET-OMat, first guess at the structure, which DFT may not use (24 atoms): 10 s on 4 vCPUs (AMD EPYC).", "The learned potential PET-OMat, screening and relaxations of candidate slabs, 5 runs (at most 128 atoms): from 70 s (1 face) to 6.8 min (13 faces) on 16 vCPUs, summing to 14 min.", "Our DFT code, r²SCAN relaxation in a fixed cell, 6 runs (cell with vacuum): from 34 s (48 atoms, 6 k-points, 5 steps) to 62 s (72 atoms, 6 k-points, 5 steps) on 16 vCPUs (Intel Xeon), summing to 5.2 min.", "Our DFT code, r²SCAN single point, 23 runs: from 17 s (48 atoms, 6 k-points, cell with vacuum) to 32 min (120 atoms, 30 k-points, cell with vacuum) on 16 vCPUs, summing to 2.1 h.", "Our DFT code, r²SCAN single point, 7 runs: from 19 s (24 atoms, 20 k-points) to 1.7 min (48 atoms, 3 k-points, cell with vacuum) on 4 vCPUs (Intel Xeon), summing to 7.3 min.", "Our DFT code, r²SCAN single point with band energies, 3 runs (72 atoms, 8 k-points, bands at 18 k-points, cell with vacuum): 2.4 to 4.6 min each on 16 vCPUs (Intel Xeon), summing to 10 min.", "Our DFT code, r²SCAN single point with band energies, 2 runs (24 atoms, bands at 1 k-point): 14 s (16 k-points) and 30 s (36 k-points) on 4 vCPUs (Intel Xeon).", "Our DFT code, HSE06 single point with band energies (24 atoms, 36 k-points, bands at 3 k-points): 5.1 min on 16 vCPUs (Intel Xeon).", "Our DFT code, HSE06 single point, 3 runs (48 atoms, cell with vacuum): from 13 min (3 k-points) to 52 min (6 k-points) on 16 vCPUs (Intel Xeon), summing to 82 min.", "Together these used 66 vCPU-hours.", "These runs were for 9 cuts of its faces together."]}}